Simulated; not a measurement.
{"formula": "CaMg5Se6", "space_group": "C2/m", "property": "surface energy and band edges", "of": {"face": "(1 1 -1)", "termination": "Se, with 2 Mg at 0.93 Å beneath it as cut"}, "method": {"name": "r²SCAN on a slab, with HSE06 for the band edges that are marked so", "program": "dft", "known_error": "In our tests on ten faces, ionisation energies were on average 0.4 eV off in HSE06 and 0.8 in r²SCAN, and up to 1.1 and 1.7 too low (MgO), and seven faces' affinities 0.3 and 0.4 eV off on average, and up to 0.9 and 1.2; the surface energy is untested."}, "notes": ["The cut isn't flat, but goes round some atoms.", "The cut breaks 19.5 Mg–Se (2.67 to 2.80 Å) bonds per nm², for the two new faces together.", "The slab is bare and stoichiometric. A learned potential (PET-OMat) chose its cut and starting positions, from which r²SCAN relaxed it, with its middle held. A reconstruction may have been missed.", "The remaining notes are on the crystal's structure and ground state.", "The gap in r²SCAN is typically 20 to 30% too narrow, by our tests."], "values": {"surface_energy_J_per_m2": 0.63, "ionisation_energy_eV": 6.36, "electron_affinity_eV": 3.53, "ionisation_energy_hse06_eV": 6.61, "electron_affinity_hse06_eV": 3.58, "gap_at_face_eV": 2.83, "tensile_surface_stress_averaged_over_directions_N_per_m": -0.1, "outer_atoms_move_out_from_slab_middle_A": {"Se": 0.09}}, "structure": {"cell": {"a": 6.803, "b": 11.792, "c": 6.801, "beta": 109.43}, "sites": [["Ca", "2a", 0, 0, 0], ["Mg", "2d", 0, 0.5, 0.5], ["Mg", "4g", 0, 0.3321, 0], ["Mg", "4h", 0, 0.166, 0.5], ["Se", "4i", 0.259, 0, 0.7401], ["Se", "8j", 0.2409, 0.327, 0.7446]], "relaxed_in": "r²SCAN", "starting_structure": "a calculated one from the Alexandria database", "slab": {"atoms": 48, "thickness_A": 20.1, "surface_cell": {"a": 6.81, "b": 7.86, "gamma": 106.8}}}, "ground_state": {"method": "r²SCAN", "program": "dft", "energy_above_hull_meV_per_atom": 26, "magnetic_order": "none"}, "notes_on_the_results": {"notes": ["Another cut of this face gives 0.64 J/m²."]}, "run_times": {"this_property": ["The learned potential PET-OMat, first guess at the structure, which DFT may not use (12 atoms): 4 s on 4 vCPUs (AMD EPYC).", "The learned potential PET-OMat, screening and relaxations of candidate slabs, 3 runs (at most 128 atoms): from 38 s (1 face) to 6.5 min (17 faces) on 16 vCPUs (AMD EPYC), summing to 8.4 min.", "r²SCAN relaxation in a fixed cell, 8 runs (cell with vacuum): from 33 s (48 atoms, 6 k-points, 4 steps) to 63 s (72 atoms, 6 k-points, 4 steps) on 16 vCPUs (Intel Xeon), summing to 6.1 min.", "r²SCAN single point, 10 runs (cell with vacuum): from 21 s (48 atoms, 6 k-points) to 99 s (72 atoms, 6 k-points) on 16 vCPUs (Intel Xeon), summing to 6.7 min.", "r²SCAN single point, 5 runs: from 16 s (12 atoms, 45 k-points) to 36 s (36 atoms, 4 k-points, cell with vacuum) on 4 vCPUs (Intel Xeon), summing to 2.2 min.", "r²SCAN single point with band energies, 4 runs (cell with vacuum): from 75 s (48 atoms, 9 k-points, bands at 20 k-points) to 4.9 min (72 atoms, 6 k-points, bands at 17 k-points) on 16 vCPUs (Intel Xeon), summing to 12 min.", "r²SCAN single point with band energies, 2 runs (12 atoms, bands at 1 k-point): 8 s (3×3×3 k-mesh) and 10 s (36 k-points) on 4 vCPUs (Intel Xeon).", "HSE06 single point with band energies (12 atoms, 36 k-points, bands at 1 k-point): 24 s on 16 vCPUs (Intel Xeon).", "HSE06 single point, 4 runs (4 k-points, cell with vacuum): from 78 s (36 atoms) to 3.3 min (48 atoms) on 16 vCPUs (Intel Xeon), summing to 9.2 min.", "Together these used 11 vCPU-hours.", "These runs were for 4 cuts of its faces together."]}}